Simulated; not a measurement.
{"formula": "ScPdAl4", "space_group": "Cmcm", "property": "plasma frequency and Fermi velocity", "method": {"name": "r²SCAN", "program": "The DFT code and BoltzTraP2 26.3.1", "known_error": "In our tests on 28 metals, its plasma frequencies missed the measured ones by 13% in the median and were mostly too high, most of all in the magnets Fe and FeSn, at 1.7 and 2.6 times the measured."}, "notes": ["BoltzTraP2 interpolated the bands from 3336 irreducible k-points. The sums over the Fermi surface are at 300 K, without spin–orbit coupling. The plasma frequency is Drude's, unscreened. All electrons are taken to have one mean free path λ, which isn't calculated. Correlations that make electrons heavier are left out."], "structure": {"cell": {"a": 4.07, "b": 15.202, "c": 6.681}, "sites": [["Sc", "4c", 0, 0.3803, 0.25], ["Pd", "4c", 0, 0.7279, 0.25], ["Al", "4a", 0, 0, 0], ["Al", "4c", 0, 0.5675, 0.25], ["Al", "8f", 0, 0.1787, 0.0502]], "relaxed_in": "r²SCAN", "starting_structure": "a calculated one from the Alexandria database"}, "values": {"plasma_frequency_eV": 4.03, "rms_fermi_velocity_1e5_m_per_s": 6.01, "resistivity_times_mean_free_path_1e-16_ohm_m2": 19.5, "lowest_plasma_frequency_eV": 2.58, "highest_plasma_frequency_eV": 5.09, "resistivity_times_mean_free_path_along_best_axis_1e-16_ohm_m2": 12.5, "resistivity_times_mean_free_path_along_worst_axis_1e-16_ohm_m2": 42.3}, "ground_state": {"method": "r²SCAN", "program": "dft", "energy_above_hull_meV_per_atom": 80, "magnetic_order": "none"}, "notes_on_the_results": {"notes": ["The plasma frequency is 5.09 eV along a, 4.03 along c and 2.58 along b, with a root mean square of 4.03. On their own k-mesh, these sums have 0.30 states per eV and atom at the Fermi level.", "The resistivity times λ is 12.5 × 10⁻¹⁶ Ω m² along a, 20.1 along c and 42.3 along b, with a harmonic mean of 19.5."]}, "run_times": {"this_property": ["r²SCAN single point with band energies, 11 runs (12 atoms, 240 k-points): from 4 s (bands at 80 k-points) to 34 s (bands at 1,112 k-points) on 16 vCPUs, summing to 2.7 min.", "BoltzTraP2, band interpolation and Boltzmann transport, 4 runs (12 atoms, 7 bands): from 4 s (80 irreducible k-points) to 11 s (1,224 irreducible k-points) on 4 vCPUs (Intel Xeon), summing to 27 s.", "BoltzTraP2, band interpolation and Boltzmann transport (12 atoms, 7 bands, 3,336 irreducible k-points): 35 s on 32 vCPUs (AMD EPYC).", "Together these used 64 vCPU-minutes."]}}